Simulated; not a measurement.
{"material": "amorphous B₀.₈Si₀.₂O₁.₆ on 4H-SiC", "family": "amorphous insulators on GaN and silicon carbide", "design": {"channel": "4H-SiC", "host": "B", "guest": "Si", "share": 0.2, "nitrogen": 0}, "what": "one periodic stack of amorphous B₀.₈Si₀.₂O₁.₆ and 4H-SiC(0001), with two interfaces", "formula": "B36C120H24O84Si129", "method": "Quenched from the melt with the learned potential PET-MAD, and partly relaxed in r²SCAN with the channel's inner planes held. The barriers use this stack's line-up, HSE06 edges for the channel, and dielectric-dependent PBE0 edges for the vibrating glass. The channel is two mirrored halves, whose backs are capped with hydrogen and face each other across a gap.", "check_against_measurements": {"summary": "Barriers for holes were compared with 18 photoemission values from three groups, mostly of simple oxides on GaN. A change of insulator within one group's values was 0.63 eV off, against 1.03 eV for predicting no change, but among the metal oxides alone it was hardly better than predicting no change. Barriers for electrons failed the same check (1.6 eV off, no better than no change), and oxynitrides, the interface's own dipole and the other properties are unchecked.", "properties": {"barrier for holes": {"bar": "missed, with an error in a change of 0.63 eV, where 0.5 was allowed and predicting no change gives 1.03", "least_change_taken_as_resolved": "0.65 eV"}}, "failed": {"barrier for electrons": "an error in a change of 1.63 eV, against a bar of 0.50 and 1.60 for predicting no change"}}, "known_limit": "Against 12 measured cases on GaN and SiC, ten of this method's conduction edges were within about 0.8 eV, as often high as low. MgO's was about 3 eV too low, and that of an oxide of Al and Ti 1.5 eV too high. So a change in the barrier for electrons between insulators was no better than predicting none.", "caveats": ["By our own rule, a cell is partly crystallised if its cations' strongest Bragg peak is over half a perfect crystal's. Glassy ones have 0.15 to 0.4 of it, and some lie between.", "The hybrid's gaps of these glasses can miss those of real films by about 2 eV either way. Silica's is 9.9 eV against a measured 8.9 (Afanas'ev and Stesmans, 2000), and MgO's barriers on GaN are 2.3 eV for holes and 0.1 for electrons, against a measured 1.2 and 2.8 (Supardan and colleagues, 2019)."], "quench_ps": 13.8, "partly_crystallised": false, "strongest_bragg_peak_of_the_cations": 0.175, "barriers_ev": {"electrons": 3.776, "holes": 3.47}, "r2scan_gap_at_one_k_point_ev": 2.916, "largest_force_left_ev_angstrom": 0.095, "structure_from_learned_potential": {"lattice_angstrom": [[9.228, 5.328, 0.0], [-9.228, 5.328, 0.0], [0.0, 0.0, 45.622]], "sites_fractional": [["Si", 0.9899, 0.4937, 0.6005], ["Si", 0.1647, 0.8295, 0.5989], ["Si", 0.0006, 0.9966, 0.602], ["Si", 0.1744, 0.3366, 0.6048], ["Si", 0.325, 0.6693, 0.6005], ["Si", 0.3359, 0.1648, 0.6012], ["Si", 0.5019, 0.5169, 0.6013], ["Si", 0.6694, 0.8352, 0.598], ["Si", 0.4974, 0.0039, 0.6003], ["Si", 0.6686, 0.3371, 0.5994], ["Si", 0.8304, 0.6647, 0.5994], ["Si", 0.8279, 0.1625, 0.6003], ["C", 0.1584, 0.661, 0.5859], ["C", 0.3307, 0.9987, 0.5857], ["C", 0.1681, 0.1675, 0.5894], ["C", 0.3305, 0.5034, 0.5878], ["C", 0.4979, 0.835, 0.5876], ["C", 0.4995, 0.3404, 0.5892], ["C", 0.6683, 0.6691, 0.5851], ["C", 0.8369, 0.0014, 0.5867], ["C", 0.6647, 0.1678, 0.5861], ["C", 0.8319, 0.5007, 0.5852], ["C", 0.9991, 0.8323, 0.5869], ["C", 0.0015, 0.3307, 0.5893], ["Si", 0.1648, 0.6651, 0.545], ["Si", 0.3329, 0.9999, 0.545], ["Si", 0.1667, 0.1671, 0.5466], ["Si", 0.3322, 0.5001, 0.546], ["Si", 0.4991, 0.8336, 0.5456], ["Si", 0.4998, 0.3351, 0.5463], ["Si", 0.6667, 0.6664, 0.5446], ["Si", 0.8346, 0.0005, 0.5454], ["Si", 0.6662, 0.1667, 0.5452], ["Si", 0.8334, 0.5003, 0.5447], ["Si", 0.9997, 0.8333, 0.5454], ["Si", 0.0011, 0.3329, 0.5465], ["C", 0.1667, 0.5, 0.5318], ["C", 0.3333, 0.8333, 0.5318], ["C", 0.1667, 1.0, 0.5318], ["C", 0.3333, 0.3333, 0.5318], ["C", 0.5, 0.6667, 0.5318], ["C", 0.5, 0.1667, 0.5318], ["C", 0.6667, 0.5, 0.5318], ["C", 0.8333, 0.8333, 0.5318], ["C", 0.6667, 1.0, 0.5318], ["C", 0.8333, 0.3333, 0.5318], ["C", 0.0, 0.6667, 0.5318], ["C", 0.0, 0.1667, 0.5318], ["Si", 0.1667, 0.5, 0.4903], ["Si", 0.3333, 0.8333, 0.4903], ["Si", 0.1667, 1.0, 0.4903], ["Si", 0.3333, 0.3333, 0.4903], ["Si", 0.5, 0.6667, 0.4903], ["Si", 0.5, 0.1667, 0.4903], ["Si", 0.6667, 0.5, 0.4903], ["Si", 0.8333, 0.8333, 0.4903], ["Si", 0.6667, 1.0, 0.4903], ["Si", 0.8333, 0.3333, 0.4903], ["Si", 0.0, 0.6667, 0.4903], ["Si", 0.0, 0.1667, 0.4903], ["C", 0.1667, 0.6667, 0.4765], ["C", 0.3333, 0.0, 0.4765], ["C", 0.1667, 0.1667, 0.4765], ["C", 0.3333, 0.5, 0.4765], ["C", 0.5, 0.8333, 0.4765], ["C", 0.5, 0.3333, 0.4765], ["C", 0.6667, 0.6667, 0.4765], ["C", 0.8333, 0.0, 0.4765], ["C", 0.6667, 0.1667, 0.4765], ["C", 0.8333, 0.5, 0.4765], ["C", 0.0, 0.8333, 0.4765], ["C", 0.0, 0.3333, 0.4765], ["Si", 0.1667, 0.6667, 0.4351], ["Si", 0.3333, 0.0, 0.4351], ["Si", 0.1667, 0.1667, 0.4351], ["Si", 0.3333, 0.5, 0.4351], ["Si", 0.5, 0.8333, 0.4351], ["Si", 0.5, 0.3333, 0.4351], ["Si", 0.6667, 0.6667, 0.4351], ["Si", 0.8333, 0.0, 0.4351], ["Si", 0.6667, 0.1667, 0.4351], ["Si", 0.8333, 0.5, 0.4351], ["Si", 0.0, 0.8333, 0.4351], ["Si", 0.0, 0.3333, 0.4351], ["C", 1.0, 0.5, 0.4214], ["C", 0.1667, 0.8333, 0.4214], ["C", 0.0, 0.0, 0.4214], ["C", 0.1667, 0.3333, 0.4214], ["C", 0.3333, 0.6667, 0.4214], ["C", 0.3333, 0.1667, 0.4214], ["C", 0.5, 0.5, 0.4214], ["C", 0.6667, 0.8333, 0.4214], ["C", 0.5, 1.0, 0.4214], ["C", 0.6667, 0.3333, 0.4214], ["C", 0.8333, 0.6667, 0.4214], ["C", 0.8333, 0.1667, 0.4214], ["Si", 1.0, 0.5, 0.3799], ["Si", 0.1667, 0.8333, 0.3799], ["Si", 0.0, 0.0, 0.3799], ["Si", 0.1667, 0.3333, 0.3799], ["Si", 0.3333, 0.6667, 0.3799], ["Si", 0.3333, 0.1667, 0.3799], ["Si", 0.5, 0.5, 0.3799], ["Si", 0.6667, 0.8333, 0.3799], ["Si", 0.5, 1.0, 0.3799], ["Si", 0.6667, 0.3333, 0.3799], ["Si", 0.8333, 0.6667, 0.3799], ["Si", 0.8333, 0.1667, 0.3799], ["C", 0.1667, 0.6667, 0.3661], ["C", 0.3333, 0.0, 0.3661], ["C", 0.1667, 0.1667, 0.3661], ["C", 0.3333, 0.5, 0.3661], ["C", 0.5, 0.8333, 0.3661], ["C", 0.5, 0.3333, 0.3661], ["C", 0.6667, 0.6667, 0.3661], ["C", 0.8333, 0.0, 0.3661], ["C", 0.6667, 0.1667, 0.3661], ["C", 0.8333, 0.5, 0.3661], ["C", 0.0, 0.8333, 0.3661], ["C", 0.0, 0.3333, 0.3661], ["H", 0.1667, 0.6667, 0.3426], ["H", 0.3333, 0.0, 0.3426], ["H", 0.1667, 0.1667, 0.3426], ["H", 0.3333, 0.5, 0.3426], ["H", 0.5, 0.8333, 0.3426], ["H", 0.5, 0.3333, 0.3426], ["H", 0.6667, 0.6667, 0.3426], ["H", 0.8333, 0.0, 0.3426], ["H", 0.6667, 0.1667, 0.3426], ["H", 0.8333, 0.5, 0.3426], ["H", 0.0, 0.8333, 0.3426], ["H", 0.0, 0.3333, 0.3426], ["Si", 0.9982, 0.5018, 0.0015], ["Si", 0.1642, 0.838, 0.0002], ["Si", 0.9984, 0.0012, 0.0021], ["Si", 0.1601, 0.3325, 0.0005], ["Si", 0.3292, 0.6686, 0.9981], ["Si", 0.328, 0.1639, 0.9993], ["Si", 0.4972, 0.4968, 0.9995], ["Si", 0.668, 0.8304, 0.0001], ["Si", 0.5006, 0.002, 0.9983], ["Si", 0.6701, 0.3334, 0.9999], ["Si", 0.8314, 0.6698, 0.0023], ["Si", 0.8381, 0.17, 0.0005], ["C", 0.166, 0.6707, 0.0132], ["C", 0.3339, 0.0011, 0.0134], ["C", 0.1659, 0.1688, 0.0145], ["C", 0.3312, 0.5008, 0.012], ["C", 0.5001, 0.8332, 0.0117], ["C", 0.4983, 0.3305, 0.0122], ["C", 0.6619, 0.6634, 0.0146], ["C", 0.8308, 0.9993, 0.0138], ["C", 0.668, 0.1663, 0.0131], ["C", 0.8319, 0.5025, 0.0142], ["C", 0.9984, 0.8343, 0.0151], ["C", 0.999, 0.3364, 0.0154], ["Si", 0.167, 0.6678, 0.055], ["Si", 0.3337, 0.0003, 0.0549], ["Si", 0.1668, 0.1672, 0.0555], ["Si", 0.333, 0.5005, 0.0546], ["Si", 0.4999, 0.8333, 0.0544], ["Si", 0.4994, 0.3325, 0.0547], ["Si", 0.6653, 0.6658, 0.0557], ["Si", 0.8326, 0.9998, 0.0554], ["Si", 0.6667, 0.1664, 0.0549], ["Si", 0.833, 0.5002, 0.0555], ["Si", 0.0001, 0.8335, 0.056], ["Si", 0.9998, 0.3338, 0.0559], ["C", 0.1667, 0.5, 0.0689], ["C", 0.3333, 0.8333, 0.0689], ["C", 0.1667, 1.0, 0.0689], ["C", 0.3333, 0.3333, 0.0689], ["C", 0.5, 0.6667, 0.0689], ["C", 0.5, 0.1667, 0.0689], ["C", 0.6667, 0.5, 0.0689], ["C", 0.8333, 0.8333, 0.0689], ["C", 0.6667, 1.0, 0.0689], ["C", 0.8333, 0.3333, 0.0689], ["C", 0.0, 0.6667, 0.0689], ["C", 0.0, 0.1667, 0.0689], ["Si", 0.1667, 0.5, 0.1104], ["Si", 0.3333, 0.8333, 0.1104], ["Si", 0.1667, 1.0, 0.1104], ["Si", 0.3333, 0.3333, 0.1104], ["Si", 0.5, 0.6667, 0.1104], ["Si", 0.5, 0.1667, 0.1104], ["Si", 0.6667, 0.5, 0.1104], ["Si", 0.8333, 0.8333, 0.1104], ["Si", 0.6667, 1.0, 0.1104], ["Si", 0.8333, 0.3333, 0.1104], ["Si", 0.0, 0.6667, 0.1104], ["Si", 0.0, 0.1667, 0.1104], ["C", 0.1667, 0.6667, 0.1242], ["C", 0.3333, 0.0, 0.1242], ["C", 0.1667, 0.1667, 0.1242], ["C", 0.3333, 0.5, 0.1242], ["C", 0.5, 0.8333, 0.1242], ["C", 0.5, 0.3333, 0.1242], ["C", 0.6667, 0.6667, 0.1242], ["C", 0.8333, 0.0, 0.1242], ["C", 0.6667, 0.1667, 0.1242], ["C", 0.8333, 0.5, 0.1242], ["C", 0.0, 0.8333, 0.1242], ["C", 0.0, 0.3333, 0.1242], ["Si", 0.1667, 0.6667, 0.1656], ["Si", 0.3333, 0.0, 0.1656], ["Si", 0.1667, 0.1667, 0.1656], ["Si", 0.3333, 0.5, 0.1656], ["Si", 0.5, 0.8333, 0.1656], ["Si", 0.5, 0.3333, 0.1656], ["Si", 0.6667, 0.6667, 0.1656], ["Si", 0.8333, 0.0, 0.1656], ["Si", 0.6667, 0.1667, 0.1656], ["Si", 0.8333, 0.5, 0.1656], ["Si", 0.0, 0.8333, 0.1656], ["Si", 0.0, 0.3333, 0.1656], ["C", 1.0, 0.5, 0.1793], ["C", 0.1667, 0.8333, 0.1793], ["C", 0.0, 0.0, 0.1793], ["C", 0.1667, 0.3333, 0.1793], ["C", 0.3333, 0.6667, 0.1793], ["C", 0.3333, 0.1667, 0.1793], ["C", 0.5, 0.5, 0.1793], ["C", 0.6667, 0.8333, 0.1793], ["C", 0.5, 1.0, 0.1793], ["C", 0.6667, 0.3333, 0.1793], ["C", 0.8333, 0.6667, 0.1793], ["C", 0.8333, 0.1667, 0.1793], ["Si", 1.0, 0.5, 0.2208], ["Si", 0.1667, 0.8333, 0.2208], ["Si", 0.0, 0.0, 0.2208], ["Si", 0.1667, 0.3333, 0.2208], ["Si", 0.3333, 0.6667, 0.2208], ["Si", 0.3333, 0.1667, 0.2208], ["Si", 0.5, 0.5, 0.2208], ["Si", 0.6667, 0.8333, 0.2208], ["Si", 0.5, 1.0, 0.2208], ["Si", 0.6667, 0.3333, 0.2208], ["Si", 0.8333, 0.6667, 0.2208], ["Si", 0.8333, 0.1667, 0.2208], ["C", 0.1667, 0.6667, 0.2346], ["C", 0.3333, 0.0, 0.2346], ["C", 0.1667, 0.1667, 0.2346], ["C", 0.3333, 0.5, 0.2346], ["C", 0.5, 0.8333, 0.2346], ["C", 0.5, 0.3333, 0.2346], ["C", 0.6667, 0.6667, 0.2346], ["C", 0.8333, 0.0, 0.2346], ["C", 0.6667, 0.1667, 0.2346], ["C", 0.8333, 0.5, 0.2346], ["C", 0.0, 0.8333, 0.2346], ["C", 0.0, 0.3333, 0.2346], ["H", 0.1667, 0.6667, 0.258], ["H", 0.3333, 0.0, 0.258], ["H", 0.1667, 0.1667, 0.258], ["H", 0.3333, 0.5, 0.258], ["H", 0.5, 0.8333, 0.258], ["H", 0.5, 0.3333, 0.258], ["H", 0.6667, 0.6667, 0.258], ["H", 0.8333, 0.0, 0.258], ["H", 0.6667, 0.1667, 0.258], ["H", 0.8333, 0.5, 0.258], ["H", 0.0, 0.8333, 0.258], ["H", 0.0, 0.3333, 0.258], ["O", 0.5224, 0.2261, 0.8191], ["B", 0.258, 0.0183, 0.6946], ["B", 0.5609, 0.4781, 0.694], ["O", 0.2976, 0.6806, 0.636], ["B", 0.2095, 0.7253, 0.6494], ["B", 0.7146, 0.3888, 0.9371], ["O", 0.481, 0.0148, 0.636], ["O", 0.5319, 0.7526, 0.7566], ["O", 0.1739, 0.3375, 0.7803], ["B", 0.9185, 0.2194, 0.901], ["Si", 0.3741, 0.824, 0.8279], ["O", 0.9426, 0.054, 0.7163], ["O", 0.6846, 0.8097, 0.9639], ["O", 0.7937, 0.139, 0.635], ["O", 0.4269, 0.7608, 0.8549], ["O", 0.8474, 0.4769, 0.9253], ["O", 0.9302, 0.8602, 0.7421], ["O", 0.9025, 0.798, 0.6758], ["O", 0.3166, 0.6731, 0.9624], ["B", 0.7367, 0.7272, 0.9524], ["B", 0.4906, 0.9964, 0.9325], ["O", 0.4617, 0.8222, 0.7992], ["B", 0.0491, 0.2252, 0.7698], ["B", 0.0156, 0.9191, 0.6635], ["O", 0.5019, 0.0065, 0.9631], ["O", 0.9934, 0.6764, 0.7433], ["O", 0.0056, 0.4364, 0.7086], ["O", 0.6306, 0.9724, 0.8769], ["Si", 0.5369, 0.2321, 0.7841], ["O", 0.5883, 0.1011, 0.9158], ["Si", 0.7703, 0.1846, 0.7546], ["O", 0.8625, 0.8128, 0.839], ["O", 0.805, 0.2165, 0.8889], ["O", 0.5414, 0.736, 0.6761], ["B", 0.3014, 0.9944, 0.7505], ["O", 0.2235, 0.8556, 0.7609], ["B", 0.9804, 0.5366, 0.9382], ["O", 0.9951, 0.4981, 0.9662], ["O", 0.8706, 0.1835, 0.9652], ["O", 0.8205, 0.6822, 0.9661], ["B", 0.8112, 0.099, 0.6624], ["O", 0.9987, 0.9778, 0.6376], ["O", 0.039, 0.0925, 0.7647], ["Si", 0.1599, 0.5759, 0.7011], ["B", 0.1397, 0.7328, 0.7447], ["O", 0.2025, 0.7142, 0.8229], ["O", 0.499, 0.4915, 0.9632], ["B", 0.452, 0.7144, 0.7816], ["O", 0.9984, 0.3171, 0.9234], ["O", 0.3791, 0.0385, 0.6798], ["O", 0.2085, 0.6693, 0.7313], ["O", 0.1141, 0.0001, 0.9166], ["O", 0.5338, 0.8758, 0.7147], ["O", 0.5565, 0.7318, 0.8925], ["O", 0.1334, 0.3237, 0.9649], ["B", 0.5936, 0.8711, 0.6888], ["B", 0.4038, 0.0678, 0.6506], ["O", 0.9552, 0.4723, 0.6363], ["B", 0.4249, 0.6051, 0.9006], ["O", 0.9338, 0.2454, 0.7662], ["O", 0.8142, 0.6462, 0.6346], ["O", 0.3726, 0.8718, 0.9212], ["B", 0.5709, 0.7104, 0.6486], ["B", 0.5125, 0.1287, 0.8404], ["O", 0.8365, 0.8611, 0.8989], ["O", 0.6898, 0.3352, 0.9649], ["O", 0.0084, 0.9996, 0.9664], ["B", 0.001, 0.275, 0.9511], ["Si", 0.5381, 0.4809, 0.9293], ["O", 0.7295, 0.5715, 0.8233], ["O", 0.1, 0.6435, 0.9247], ["B", 0.9728, 0.0028, 0.7415], ["O", 0.5046, 0.5756, 0.6353], ["B", 0.0108, 0.8916, 0.8411], ["O", 0.2972, 0.1422, 0.9633], ["B", 0.3053, 0.4489, 0.7723], ["B", 0.9143, 0.7371, 0.754], ["O", 0.1672, 0.8122, 0.6347], ["B", 0.018, 0.1605, 0.6965], ["B", 0.7616, 0.67, 0.845], ["O", 0.3506, 0.1463, 0.6366], ["O", 0.6987, 0.6342, 0.8721], ["Si", 0.9968, 0.9983, 0.8926], ["O", 0.5322, 0.3721, 0.772], ["O", 0.2635, 0.5201, 0.6886], ["O", 0.164, 0.2474, 0.6968], ["O", 0.4088, 0.0923, 0.7675], ["O", 0.3602, 0.5725, 0.7887], ["O", 0.4263, 0.4796, 0.906], ["O", 0.6739, 0.8281, 0.6335], ["B", 0.5851, 0.8826, 0.7424], ["O", 0.98, 0.1376, 0.8929], ["O", 0.3777, 0.4393, 0.7482], ["B", 0.8196, 0.3982, 0.6499], ["O", 0.7997, 0.3714, 0.6788], ["O", 0.1556, 0.8613, 0.9644], ["O", 0.4123, 0.9851, 0.8351], ["O", 0.6855, 0.009, 0.755], ["O", 0.5946, 0.373, 0.9221], ["O", 0.5922, 0.1745, 0.8648], ["B", 0.7141, 0.7294, 0.8945], ["B", 0.6501, 0.1157, 0.8857], ["O", 0.138, 0.9921, 0.6793], ["O", 0.1593, 0.6887, 0.677], ["Si", 0.271, 0.7038, 0.9299], ["O", 0.2089, 0.3488, 0.6405], ["O", 0.5771, 0.451, 0.7226], ["O", 0.3055, 0.6104, 0.9064], ["O", 0.6858, 0.5732, 0.6795], ["O", 0.7731, 0.2474, 0.7221], ["O", 0.0708, 0.9957, 0.8619], ["O", 0.1002, 0.8654, 0.8243], ["B", 0.8339, 0.6189, 0.8015], ["O", 0.2612, 0.0279, 0.7243], ["B", 0.0883, 0.7337, 0.8178], ["B", 0.5378, 0.8352, 0.8738], ["B", 0.7989, 0.6722, 0.6636], ["O", 0.6912, 0.3449, 0.6347], ["O", 0.9463, 0.1811, 0.6737], ["Si", 0.1475, 0.0011, 0.9507], ["Si", 0.2681, 0.3819, 0.6752], ["B", 0.4945, 0.4195, 0.7474], ["O", 0.6898, 0.2413, 0.7762], ["B", 0.8619, 0.3539, 0.7034], ["O", 0.8128, 0.6676, 0.7755], ["O", 0.701, 0.996, 0.6777], ["O", 0.6813, 0.6537, 0.925], ["O", 0.9619, 0.6212, 0.8075], ["O", 0.4288, 0.4063, 0.6803]]}, "structure_after_r2scan": {"lattice_angstrom": [[9.228, 5.328, 0.0], [-9.228, 5.328, 0.0], [0.0, 0.0, 45.622]], "sites_fractional": [["Si", 0.9914, 0.4926, 0.6005], ["Si", 0.166, 0.8283, 0.5991], ["Si", 0.0017, 0.9951, 0.6022], ["Si", 0.1756, 0.3345, 0.6044], ["Si", 0.3265, 0.6679, 0.6004], ["Si", 0.3369, 0.1635, 0.6013], ["Si", 0.5025, 0.5146, 0.6012], ["Si", 0.6696, 0.8335, 0.5982], ["Si", 0.4988, 0.0026, 0.6001], ["Si", 0.6702, 0.336, 0.5998], ["Si", 0.832, 0.6636, 0.599], ["Si", 0.8296, 0.1614, 0.6007], ["C", 0.1596, 0.6601, 0.586], ["C", 0.3316, 0.9975, 0.5858], ["C", 0.1688, 0.1656, 0.5893], ["C", 0.3313, 0.5019, 0.5876], ["C", 0.499, 0.834, 0.5875], ["C", 0.5008, 0.3389, 0.5893], ["C", 0.6691, 0.6679, 0.5851], ["C", 0.8375, 0.0001, 0.587], ["C", 0.6664, 0.1669, 0.5863], ["C", 0.8329, 0.4994, 0.5852], ["C", 0.0005, 0.8315, 0.587], ["C", 0.0026, 0.3295, 0.5893], ["Si", 0.1647, 0.6648, 0.5451], ["Si", 0.3328, 0.9995, 0.5451], ["Si", 0.1668, 0.1665, 0.5466], ["Si", 0.3323, 0.4999, 0.546], ["Si", 0.4993, 0.8334, 0.5457], ["Si", 0.5001, 0.3349, 0.5464], ["Si", 0.6668, 0.6662, 0.5447], ["Si", 0.8347, 0.0003, 0.5456], ["Si", 0.6665, 0.1666, 0.5453], ["Si", 0.8335, 0.5, 0.5448], ["Si", 0.0001, 0.8332, 0.5455], ["Si", 0.0013, 0.3327, 0.5465], ["C", 0.1667, 0.5, 0.5318], ["C", 0.3333, 0.8333, 0.5318], ["C", 0.1667, 1.0, 0.5318], ["C", 0.3333, 0.3333, 0.5318], ["C", 0.5, 0.6667, 0.5318], ["C", 0.5, 0.1667, 0.5318], ["C", 0.6667, 0.5, 0.5318], ["C", 0.8333, 0.8333, 0.5318], ["C", 0.6667, 1.0, 0.5318], ["C", 0.8333, 0.3333, 0.5318], ["C", 0.0, 0.6667, 0.5318], ["C", 0.0, 0.1667, 0.5318], ["Si", 0.1667, 0.5, 0.4903], ["Si", 0.3333, 0.8333, 0.4903], ["Si", 0.1667, 1.0, 0.4903], ["Si", 0.3333, 0.3333, 0.4903], ["Si", 0.5, 0.6667, 0.4903], ["Si", 0.5, 0.1667, 0.4903], ["Si", 0.6667, 0.5, 0.4903], ["Si", 0.8333, 0.8333, 0.4903], ["Si", 0.6667, 1.0, 0.4903], ["Si", 0.8333, 0.3333, 0.4903], ["Si", 0.0, 0.6667, 0.4903], ["Si", 0.0, 0.1667, 0.4903], ["C", 0.1667, 0.6667, 0.4765], ["C", 0.3333, 0.0, 0.4765], ["C", 0.1667, 0.1667, 0.4765], ["C", 0.3333, 0.5, 0.4765], ["C", 0.5, 0.8333, 0.4765], ["C", 0.5, 0.3333, 0.4765], ["C", 0.6667, 0.6667, 0.4765], ["C", 0.8333, 0.0, 0.4765], ["C", 0.6667, 0.1667, 0.4765], ["C", 0.8333, 0.5, 0.4765], ["C", 0.0, 0.8333, 0.4765], ["C", 0.0, 0.3333, 0.4765], ["Si", 0.1667, 0.6667, 0.4351], ["Si", 0.3333, 0.0, 0.4351], ["Si", 0.1667, 0.1667, 0.4351], ["Si", 0.3333, 0.5, 0.4351], ["Si", 0.5, 0.8333, 0.4351], ["Si", 0.5, 0.3333, 0.4351], ["Si", 0.6667, 0.6667, 0.4351], ["Si", 0.8333, 0.0, 0.4351], ["Si", 0.6667, 0.1667, 0.4351], ["Si", 0.8333, 0.5, 0.4351], ["Si", 0.0, 0.8333, 0.4351], ["Si", 0.0, 0.3333, 0.4351], ["C", 1.0, 0.5, 0.4214], ["C", 0.1667, 0.8333, 0.4214], ["C", 0.0, 0.0, 0.4214], ["C", 0.1667, 0.3333, 0.4214], ["C", 0.3333, 0.6667, 0.4214], ["C", 0.3333, 0.1667, 0.4214], ["C", 0.5, 0.5, 0.4214], ["C", 0.6667, 0.8333, 0.4214], ["C", 0.5, 1.0, 0.4214], ["C", 0.6667, 0.3333, 0.4214], ["C", 0.8333, 0.6667, 0.4214], ["C", 0.8333, 0.1667, 0.4214], ["Si", 1.0, 0.5, 0.3799], ["Si", 0.1667, 0.8333, 0.3799], ["Si", 0.0, 0.0, 0.3799], ["Si", 0.1667, 0.3333, 0.3799], ["Si", 0.3333, 0.6667, 0.3799], ["Si", 0.3333, 0.1667, 0.3799], ["Si", 0.5, 0.5, 0.3799], ["Si", 0.6667, 0.8333, 0.3799], ["Si", 0.5, 1.0, 0.3799], ["Si", 0.6667, 0.3333, 0.3799], ["Si", 0.8333, 0.6667, 0.3799], ["Si", 0.8333, 0.1667, 0.3799], ["C", 0.1667, 0.6667, 0.3661], ["C", 0.3333, 0.0, 0.3661], ["C", 0.1667, 0.1667, 0.3661], ["C", 0.3333, 0.5, 0.3661], ["C", 0.5, 0.8333, 0.3661], ["C", 0.5, 0.3333, 0.3661], ["C", 0.6667, 0.6667, 0.3661], ["C", 0.8333, 0.0, 0.3661], ["C", 0.6667, 0.1667, 0.3661], ["C", 0.8333, 0.5, 0.3661], ["C", 0.0, 0.8333, 0.3661], ["C", 0.0, 0.3333, 0.3661], ["H", 0.1667, 0.6667, 0.3426], ["H", 0.3333, 0.0, 0.3426], ["H", 0.1667, 0.1667, 0.3426], ["H", 0.3333, 0.5, 0.3426], ["H", 0.5, 0.8333, 0.3426], ["H", 0.5, 0.3333, 0.3426], ["H", 0.6667, 0.6667, 0.3426], ["H", 0.8333, 0.0, 0.3426], ["H", 0.6667, 0.1667, 0.3426], ["H", 0.8333, 0.5, 0.3426], ["H", 0.0, 0.8333, 0.3426], ["H", 0.0, 0.3333, 0.3426], ["Si", 0.9999, 0.5018, 0.0012], ["Si", 0.1657, 0.8379, 0.0002], ["Si", 0.9999, 0.0012, 0.0021], ["Si", 0.1618, 0.3321, 0.0007], ["Si", 0.3308, 0.6686, 0.9981], ["Si", 0.3296, 0.164, 0.9996], ["Si", 0.4989, 0.4966, 0.9993], ["Si", 0.6695, 0.8304, 0.9999], ["Si", 0.5016, 0.0018, 0.9984], ["Si", 0.6715, 0.3332, 0.9998], ["Si", 0.8331, 0.6698, 0.0024], ["Si", 0.8393, 0.1699, 0.0002], ["C", 0.1673, 0.6705, 0.0131], ["C", 0.3353, 0.001, 0.0136], ["C", 0.1671, 0.1688, 0.0147], ["C", 0.3329, 0.5009, 0.0119], ["C", 0.5015, 0.8332, 0.0117], ["C", 0.5, 0.3307, 0.0122], ["C", 0.663, 0.6632, 0.0146], ["C", 0.832, 0.9993, 0.0137], ["C", 0.669, 0.1661, 0.0131], ["C", 0.8334, 0.5023, 0.0141], ["C", 0.9998, 0.8343, 0.0152], ["C", 0.0001, 0.3365, 0.0153], ["Si", 0.1671, 0.6678, 0.0549], ["Si", 0.3339, 0.0002, 0.0549], ["Si", 0.167, 0.1672, 0.0555], ["Si", 0.3333, 0.5004, 0.0544], ["Si", 0.5003, 0.8332, 0.0543], ["Si", 0.4997, 0.3324, 0.0546], ["Si", 0.6654, 0.6657, 0.0555], ["Si", 0.8327, 0.9997, 0.0552], ["Si", 0.6671, 0.1663, 0.0547], ["Si", 0.8332, 0.5002, 0.0554], ["Si", 0.0002, 0.8333, 0.0559], ["Si", 0.9998, 0.3338, 0.0557], ["C", 0.1667, 0.5, 0.0689], ["C", 0.3333, 0.8333, 0.0689], ["C", 0.1667, 1.0, 0.0689], ["C", 0.3333, 0.3333, 0.0689], ["C", 0.5, 0.6667, 0.0689], ["C", 0.5, 0.1667, 0.0689], ["C", 0.6667, 0.5, 0.0689], ["C", 0.8333, 0.8333, 0.0689], ["C", 0.6667, 1.0, 0.0689], ["C", 0.8333, 0.3333, 0.0689], ["C", 0.0, 0.6667, 0.0689], ["C", 0.0, 0.1667, 0.0689], ["Si", 0.1667, 0.5, 0.1104], ["Si", 0.3333, 0.8333, 0.1104], ["Si", 0.1667, 1.0, 0.1104], ["Si", 0.3333, 0.3333, 0.1104], ["Si", 0.5, 0.6667, 0.1104], ["Si", 0.5, 0.1667, 0.1104], ["Si", 0.6667, 0.5, 0.1104], ["Si", 0.8333, 0.8333, 0.1104], ["Si", 0.6667, 1.0, 0.1104], ["Si", 0.8333, 0.3333, 0.1104], ["Si", 0.0, 0.6667, 0.1104], ["Si", 0.0, 0.1667, 0.1104], ["C", 0.1667, 0.6667, 0.1242], ["C", 0.3333, 0.0, 0.1242], ["C", 0.1667, 0.1667, 0.1242], ["C", 0.3333, 0.5, 0.1242], ["C", 0.5, 0.8333, 0.1242], ["C", 0.5, 0.3333, 0.1242], ["C", 0.6667, 0.6667, 0.1242], ["C", 0.8333, 0.0, 0.1242], ["C", 0.6667, 0.1667, 0.1242], ["C", 0.8333, 0.5, 0.1242], ["C", 0.0, 0.8333, 0.1242], ["C", 0.0, 0.3333, 0.1242], ["Si", 0.1667, 0.6667, 0.1656], ["Si", 0.3333, 0.0, 0.1656], ["Si", 0.1667, 0.1667, 0.1656], ["Si", 0.3333, 0.5, 0.1656], ["Si", 0.5, 0.8333, 0.1656], ["Si", 0.5, 0.3333, 0.1656], ["Si", 0.6667, 0.6667, 0.1656], ["Si", 0.8333, 0.0, 0.1656], ["Si", 0.6667, 0.1667, 0.1656], ["Si", 0.8333, 0.5, 0.1656], ["Si", 0.0, 0.8333, 0.1656], ["Si", 0.0, 0.3333, 0.1656], ["C", 1.0, 0.5, 0.1793], ["C", 0.1667, 0.8333, 0.1793], ["C", 0.0, 0.0, 0.1793], ["C", 0.1667, 0.3333, 0.1793], ["C", 0.3333, 0.6667, 0.1793], ["C", 0.3333, 0.1667, 0.1793], ["C", 0.5, 0.5, 0.1793], ["C", 0.6667, 0.8333, 0.1793], ["C", 0.5, 1.0, 0.1793], ["C", 0.6667, 0.3333, 0.1793], ["C", 0.8333, 0.6667, 0.1793], ["C", 0.8333, 0.1667, 0.1793], ["Si", 1.0, 0.5, 0.2208], ["Si", 0.1667, 0.8333, 0.2208], ["Si", 0.0, 0.0, 0.2208], ["Si", 0.1667, 0.3333, 0.2208], ["Si", 0.3333, 0.6667, 0.2208], ["Si", 0.3333, 0.1667, 0.2208], ["Si", 0.5, 0.5, 0.2208], ["Si", 0.6667, 0.8333, 0.2208], ["Si", 0.5, 1.0, 0.2208], ["Si", 0.6667, 0.3333, 0.2208], ["Si", 0.8333, 0.6667, 0.2208], ["Si", 0.8333, 0.1667, 0.2208], ["C", 0.1667, 0.6667, 0.2346], ["C", 0.3333, 0.0, 0.2346], ["C", 0.1667, 0.1667, 0.2346], ["C", 0.3333, 0.5, 0.2346], ["C", 0.5, 0.8333, 0.2346], ["C", 0.5, 0.3333, 0.2346], ["C", 0.6667, 0.6667, 0.2346], ["C", 0.8333, 0.0, 0.2346], ["C", 0.6667, 0.1667, 0.2346], ["C", 0.8333, 0.5, 0.2346], ["C", 0.0, 0.8333, 0.2346], ["C", 0.0, 0.3333, 0.2346], ["H", 0.1667, 0.6667, 0.258], ["H", 0.3333, 0.0, 0.258], ["H", 0.1667, 0.1667, 0.258], ["H", 0.3333, 0.5, 0.258], ["H", 0.5, 0.8333, 0.258], ["H", 0.5, 0.3333, 0.258], ["H", 0.6667, 0.6667, 0.258], ["H", 0.8333, 0.0, 0.258], ["H", 0.6667, 0.1667, 0.258], ["H", 0.8333, 0.5, 0.258], ["H", 0.0, 0.8333, 0.258], ["H", 0.0, 0.3333, 0.258], ["O", 0.5429, 0.239, 0.8191], ["B", 0.2622, 0.0169, 0.6946], ["B", 0.5666, 0.4712, 0.6928], ["O", 0.3013, 0.6794, 0.6359], ["B", 0.2144, 0.7245, 0.6496], ["B", 0.7193, 0.3866, 0.937], ["O", 0.4835, 0.0133, 0.6358], ["O", 0.5643, 0.7441, 0.7563], ["O", 0.1907, 0.35, 0.7804], ["B", 0.9237, 0.221, 0.9007], ["Si", 0.4132, 0.8286, 0.8254], ["O", 0.9534, 0.0503, 0.7171], ["O", 0.6876, 0.8096, 0.9637], ["O", 0.8005, 0.1409, 0.6356], ["O", 0.4377, 0.7741, 0.857], ["O", 0.8524, 0.4747, 0.9251], ["O", 0.9587, 0.8674, 0.744], ["O", 0.9033, 0.7953, 0.6757], ["O", 0.3205, 0.6738, 0.9624], ["B", 0.7403, 0.7273, 0.9525], ["B", 0.4944, 0.9975, 0.9327], ["O", 0.5154, 0.8086, 0.8021], ["B", 0.0701, 0.2324, 0.7698], ["B", 0.0179, 0.9165, 0.6635], ["O", 0.5032, 0.0068, 0.9633], ["O", 0.0409, 0.6987, 0.7474], ["O", 0.0131, 0.4427, 0.7095], ["O", 0.6481, 0.9756, 0.8797], ["Si", 0.56, 0.2439, 0.784], ["O", 0.5934, 0.1029, 0.9163], ["Si", 0.786, 0.1785, 0.7552], ["O", 0.8937, 0.802, 0.8407], ["O", 0.8109, 0.2232, 0.8893], ["O", 0.5463, 0.7308, 0.6767], ["B", 0.3283, 0.0103, 0.7493], ["O", 0.2857, 0.873, 0.7587], ["B", 0.986, 0.5349, 0.9379], ["O", 0.0001, 0.4977, 0.966], ["O", 0.8736, 0.1831, 0.965], ["O", 0.824, 0.6829, 0.9663], ["B", 0.8147, 0.0974, 0.663], ["O", 0.0018, 0.9774, 0.6379], ["O", 0.069, 0.1049, 0.7639], ["Si", 0.1706, 0.575, 0.7012], ["B", 0.1853, 0.7459, 0.7455], ["O", 0.2448, 0.723, 0.8168], ["O", 0.5035, 0.4909, 0.9631], ["B", 0.4965, 0.7032, 0.7828], ["O", 0.0058, 0.3158, 0.9234], ["O", 0.3832, 0.0377, 0.6797], ["O", 0.235, 0.6672, 0.7311], ["O", 0.1208, 0.0053, 0.917], ["O", 0.551, 0.8726, 0.7164], ["O", 0.568, 0.7309, 0.8922], ["O", 0.1363, 0.3221, 0.9652], ["B", 0.6019, 0.8661, 0.6896], ["B", 0.4068, 0.0664, 0.6505], ["O", 0.9585, 0.4712, 0.6365], ["B", 0.4353, 0.6058, 0.9005], ["O", 0.9495, 0.244, 0.7668], ["O", 0.8214, 0.6465, 0.6342], ["O", 0.3767, 0.8731, 0.9213], ["B", 0.5725, 0.7062, 0.6488], ["B", 0.5351, 0.1333, 0.8381], ["O", 0.847, 0.8599, 0.8988], ["O", 0.6946, 0.334, 0.9649], ["O", 0.0112, 1.0, 0.9665], ["B", 0.0048, 0.2737, 0.9512], ["Si", 0.5445, 0.4806, 0.9293], ["O", 0.7566, 0.5649, 0.8246], ["O", 0.106, 0.6404, 0.9241], ["B", 0.9963, 0.0082, 0.742], ["O", 0.5046, 0.5721, 0.6353], ["B", 0.0397, 0.8867, 0.8446], ["O", 0.2998, 0.1432, 0.9637], ["B", 0.3308, 0.441, 0.773], ["B", 0.9538, 0.7513, 0.757], ["O", 0.1702, 0.8103, 0.6351], ["B", 0.0239, 0.1558, 0.6969], ["B", 0.7848, 0.6621, 0.8464], ["O", 0.353, 0.1449, 0.6366], ["O", 0.7112, 0.6318, 0.8723], ["Si", 0.0047, 0.0015, 0.8925], ["O", 0.5806, 0.3952, 0.7715], ["O", 0.2661, 0.5123, 0.6876], ["O", 0.1698, 0.2407, 0.6961], ["O", 0.4218, 0.1235, 0.7656], ["O", 0.4057, 0.5619, 0.7901], ["O", 0.4338, 0.4791, 0.9058], ["O", 0.6736, 0.8243, 0.6336], ["B", 0.6088, 0.8762, 0.7433], ["O", 0.9803, 0.1361, 0.8919], ["O", 0.3914, 0.4162, 0.7488], ["B", 0.8236, 0.3933, 0.6501], ["O", 0.8057, 0.3597, 0.6789], ["O", 0.1577, 0.8618, 0.9644], ["O", 0.4614, 0.9956, 0.8262], ["O", 0.7067, 0.0029, 0.7561], ["O", 0.5993, 0.3715, 0.9221], ["O", 0.5921, 0.1647, 0.8649], ["B", 0.7245, 0.7282, 0.8943], ["B", 0.6579, 0.1166, 0.8863], ["O", 0.1403, 0.9857, 0.6794], ["O", 0.1695, 0.6898, 0.6776], ["Si", 0.2776, 0.7041, 0.9297], ["O", 0.2123, 0.3428, 0.64], ["O", 0.5914, 0.4449, 0.7209], ["O", 0.3181, 0.6149, 0.9065], ["O", 0.6876, 0.5679, 0.6776], ["O", 0.7878, 0.2402, 0.7226], ["O", 0.086, 0.0026, 0.8625], ["O", 0.1397, 0.8597, 0.8321], ["B", 0.8672, 0.622, 0.8039], ["O", 0.2666, 0.0281, 0.7242], ["B", 0.1249, 0.7354, 0.8196], ["B", 0.5519, 0.8403, 0.8753], ["B", 0.8028, 0.6699, 0.6629], ["O", 0.6952, 0.3433, 0.6352], ["O", 0.9487, 0.1783, 0.6751], ["Si", 0.1509, 0.0027, 0.951], ["Si", 0.2726, 0.3754, 0.6745], ["B", 0.5204, 0.4188, 0.7471], ["O", 0.7006, 0.2289, 0.7767], ["B", 0.8717, 0.3493, 0.7037], ["O", 0.8523, 0.6798, 0.7784], ["O", 0.7035, 0.9902, 0.6772], ["O", 0.6875, 0.6531, 0.925], ["O", 0.9951, 0.6259, 0.8102], ["O", 0.433, 0.3992, 0.6799]]}, "definitions": "The barrier for holes is the channel's valence edge less the insulator's, and that for electrons is the insulator's conduction edge less the channel's. By our own rule, the glass's valence edge passes over one filled level for every 20 anions, which in oxides usually puts it 0.2 to 0.7 eV under the highest, and with nitrogen can put it further. Its conduction edge passes over up to as many empty levels that are spread over fewer than ten atoms.", "run_times": ["r²SCAN and HSE06 on the channel's crystal (8 atoms): 8 s on 16 vCPUs (Intel Xeon).", "melt, quench and vibrations of the glass with PET-MAD, 6 runs (130 atoms): 3,027 to 3,882 s each on 4 vCPUs (AMD EPYC).", "r²SCAN relaxation of the glass in the DFT code, 6 runs (130 atoms): 197 to 810 s each on 16 vCPUs (AMD EPYC, Intel Xeon).", "levels of the glass in the DFT code, once with HSE06 and twice with dielectric-dependent PBE0, 6 runs (130 atoms): 247 to 446 s each on 16 vCPUs (AMD EPYC).", "melt and quench of the insulator on the channel with PET-MAD, 10 runs (297 atoms): 1,254 to 2,133 s each on 16 vCPUs (AMD EPYC, Intel Xeon).", "r²SCAN relaxation of the stack in the DFT code, 10 runs (393 atoms): 290 to 465 s each on 16 vCPUs (Intel Xeon)."]}